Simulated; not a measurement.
{"formula": "Ba2ScGeO6", "space_group": "Fm-3m", "property": "electric field gradients and quadrupole couplings", "method": {"name": "r²SCAN", "program": "dft", "known_error": "In our tests on 74 crystals, none a known magnet or with a U, 83 quadrupole couplings lay typically 10% from the measured ones, but small ones can be far off, and in four salts with nearly degenerate d orbitals Fe's Mössbauer splittings were mostly 1.6 to 3 times too large."}, "notes": ["The gradients are for atoms at rest. Vzz is the tensor's principal value of largest size. A coupling is the size of eQVzz/h, for the isotope's tabulated quadrupole moment Q (Stone, IAEA, INDC(NDS)-0833, 2021).", "The gradients are those of the magnetic state, whose order, uneven filling of the orbitals or slight distortion can give a site a gradient or an asymmetry that the structure's symmetry forbids. Where it makes a site's atoms differ, the largest is given. An NQR line leaves out the hyperfine field of that order, which would split it.", "The remaining notes are on the crystal's structure and ground state.", "r²SCAN can give a metal moments that are too large, or that the real one lacks, and can choose the wrong order."], "caution": "The crystal's structure or ground state is in some doubt; see the notes after the results.", "structure": {"cell": {"a": 8.074}, "sites": [["Ba", "8c", 0.25, 0.25, 0.25], ["Sc", "4a", 0, 0, 0], ["Ge", "4b", 0.5, 0.5, 0.5], ["O", "24e", 0.2624, 0, 0]], "relaxed_in": "r²SCAN", "starting_structure": "a calculated one from the Alexandria database"}, "values": {"sites": {"Ba": {"Vzz_1e21_V_per_m2": 0.0}, "Sc": {"Vzz_1e21_V_per_m2": 0.0}, "Ge": {"Vzz_1e21_V_per_m2": 0.0}, "O": {"Vzz_1e21_V_per_m2": 4.64, "asymmetry": 0.0, "Vzz_axis": "along ⟨100⟩ (along its bonds to Ge and Sc)", "isotope": "17O", "quadrupole_coupling_size_MHz": 2.87, "highest_NQR_line_MHz": 0.862}}}, "ground_state": {"method": "r²SCAN", "program": "dft", "energy_above_hull_meV_per_atom": 87, "magnetic_order": "ferromagnetic"}, "notes_on_the_results": {"notes": ["Among the atoms of O, Vzz lies along 3 different directions.", "By Löwdin's projections, O's p orbital along the axis of Vzz holds 1.58 electrons, and the two across it 1.68 each on average. These counts move charge from anions to cations, so they compare only between sites with like neighbours, and to about 0.03 electron. In our tests an imbalance of under 0.2 electron followed the gradient poorly.", "The remaining notes are on the crystal's structure and ground state.", "The crystal's carriers and moments are those of holes in its anions' p bands. A functional without exact exchange spreads such holes too far, and so can a hybrid on the same symmetric structure. A real crystal would probably trap them, on single anions or in bonds between two, and not be a magnetic metal."]}, "run_times": {"this_property": ["r²SCAN single point with electric field gradients (10 atoms, 15×15×15 k-mesh, spin-polarised): 32 s on 16 vCPUs (Intel Xeon).", "r²SCAN single point with electric field gradients (10 atoms, 11×11×11 k-mesh, spin-polarised): 54 s on 4 vCPUs (Intel Xeon).", "r²SCAN single point (10 atoms, 9×9×9 k-mesh, spin-polarised): 42 s on 4 vCPUs (Intel Xeon).", "Together these used 15 vCPU-minutes."]}}